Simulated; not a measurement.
{"material": "amorphous Si₈Te₅₂S₄₀", "nominal_atomic_percent": {"S": 40.0, "Si": 8.0, "Te": 52.0}, "how_its_cells_were_made": "A learned potential (a NEP) cooled 6 melts of about 100 atoms (starting temperature 1200 K) at 0.7 K/ps, under 0.3 GPa, and another, PET-MAD, annealed them. VASP, in r²SCAN+rVV10 without spin, then relaxed each glass's atoms and volume at 0 K. The melts were cooled under a load, which was chosen to bring six trial glasses near their measured densities. So fast a quench leaves more disorder than a real glass has, and the composition may really crystallise or unmix.", "cell": "Number 3 of 6. One cell's values scatter about the glass's.", "atoms_in_the_cell": {"S": 40, "Si": 8, "Te": 52}, "structure": {"method": "A learned potential's quench, last relaxed in r²SCAN+rVV10 by our DFT code.", "cubic_cell_side_angstrom": 14.613, "positions_angstrom": {"S": [[0.42, 9.87, 1.96], [14.01, 13.04, 0.82], [11.75, 8.76, 2.59], [0.16, 9.16, 0.08], [5.39, 14.12, 3.44], [4.12, 0.47, 7.81], [10.38, 7.31, 14.08], [0.39, 1.83, 10.46], [4.36, 6.27, 12.8], [0.0, 13.28, 4.47], [2.56, 10.71, 4.61], [3.7, 11.2, 1.15], [8.82, 1.59, 5.43], [5.46, 13.02, 9.91], [10.33, 13.7, 6.75], [0.28, 1.84, 8.44], [6.43, 8.9, 1.12], [5.23, 7.27, 4.08], [3.24, 11.66, 7.54], [1.71, 7.59, 4.46], [6.86, 12.4, 0.72], [4.84, 10.38, 7.71], [8.31, 0.77, 1.76], [8.9, 1.91, 12.22], [12.44, 1.86, 5.93], [9.67, 10.45, 13.45], [9.69, 4.49, 3.97], [7.87, 9.95, 9.25], [8.49, 8.0, 3.85], [1.85, 13.62, 10.1], [6.04, 10.68, 3.79], [7.65, 0.98, 8.63], [10.51, 10.34, 2.29], [11.54, 0.19, 3.45], [8.7, 12.74, 3.61], [3.65, 13.99, 13.52], [10.44, 13.47, 0.44], [6.88, 13.21, 6.58], [2.9, 7.45, 11.97], [13.74, 3.75, 0.18]], "Si": [[10.77, 0.71, 5.39], [6.04, 14.26, 8.25], [8.4, 0.04, 6.84], [3.57, 13.33, 8.93], [6.56, 8.69, 3.25], [7.12, 13.69, 2.45], [9.85, 14.05, 2.43], [5.72, 10.85, 1.66]], "Te": [[4.83, 2.11, 2.43], [11.12, 8.46, 6.42], [13.2, 6.97, 8.43], [3.49, 4.94, 9.28], [12.84, 12.01, 11.83], [0.41, 2.59, 2.44], [2.36, 11.79, 11.77], [0.07, 10.56, 7.41], [14.52, 4.93, 6.77], [11.84, 8.99, 10.43], [5.73, 9.83, 12.43], [2.36, 13.0, 3.95], [14.29, 6.6, 0.24], [3.14, 3.91, 5.58], [13.36, 5.22, 4.29], [9.16, 11.93, 9.73], [3.26, 9.34, 13.67], [1.61, 1.73, 4.92], [5.69, 3.0, 4.99], [0.22, 5.79, 10.42], [9.78, 4.4, 9.2], [5.67, 0.54, 13.61], [2.26, 1.02, 0.64], [10.5, 5.82, 1.46], [12.0, 10.75, 8.13], [0.24, 10.09, 11.2], [7.15, 5.17, 1.33], [1.36, 5.55, 3.07], [12.37, 2.71, 8.35], [13.07, 9.3, 4.58], [4.21, 8.89, 9.54], [11.37, 3.43, 0.37], [13.36, 3.55, 11.19], [7.37, 5.77, 4.16], [10.78, 5.39, 5.91], [11.23, 0.91, 12.31], [11.5, 0.25, 9.69], [2.24, 2.89, 13.25], [12.33, 6.73, 12.77], [9.2, 4.26, 11.91], [6.51, 7.14, 12.05], [9.2, 7.79, 9.28], [14.24, 13.93, 13.27], [4.44, 4.73, 1.43], [6.91, 6.98, 7.56], [2.87, 7.12, 7.8], [11.68, 11.38, 0.28], [0.03, 13.27, 6.9], [2.63, 9.1, 2.74], [6.34, 4.85, 9.1], [8.57, 12.25, 12.39], [4.91, 2.93, 12.44]]}}, "density": {"method": "The volume that VASP's r²SCAN+rVV10 gave after the learned potential's quench.", "known_error": "It was about 4% under the measured density in 32 chalcogenide glasses and films.", "g_per_cm3": 4.33}, "thermal_conductivity": {"method": "Calculated by the harmonic theory of Allen and Feldman, in r²SCAN+rVV10 without spin, by our plane-wave PAW DFT code. That relaxed the cell's atoms again at its volume, to 0.003 eV/Å, and found its force constants by perturbation theory, at 300 eV and Γ. They were interpolated to 4×4×4 wavevectors. The long-ranged forces of the Born charges are left out in this cell, where the filled and empty levels at that k-point, which may be a defect's, lie within 0.5 eV, and the levels there are smeared by 0.05 eV. A mode's diffusivity sums its couplings to the others by the heat flux, and we gave that sum's delta function a Gaussian's standard deviation of 0.4 meV, which is four spacings of the lower half of the modes. The modes have Bose–Einstein statistics, and the structure is frozen at every temperature. Anharmonicity, the long free paths of sound waves, any electrons' heat and a film's interfaces are left out.", "known_error": "It usually reads low, and it failed its check on changes. For about 35 chalcogenide glasses and films at room temperature, it gave a median of about 0.75 of the measured value, and 0.6 to 1.15 for eight in ten. Most bulk selenides read about 0.7, as did Ge₂Sb₂Te₅, the best-measured film, while one laboratory's films and two Te-rich glasses mostly read high. It followed the changes among bulk Ge–Ga–Se glasses, but among like tellurides it did worse than assuming none. Other temperatures are unchecked, and many such glasses soften or crystallise below 600 K.", "cautions": ["Some of these results are doubtful; see the notes after them."], "at_300_k_w_per_m_k": 0.134, "along_x_y_and_z_at_300_k_w_per_m_k": [0.133, 0.129, 0.139], "by_temperature_w_per_m_k": {"100 K": 0.123, "150 K": 0.129, "200 K": 0.132, "250 K": 0.133, "300 K": 0.134, "400 K": 0.134, "500 K": 0.135, "600 K": 0.135}, "notes_on_the_results": {"cautions": ["In this cell, some interpolated modes away from Γ are imaginary, and are left out."]}}, "run_times": ["r²SCAN+rVV10 relaxation, perturbation theory and Allen–Feldman sums in our DFT code (100 atoms): 944 s on 16 vCPUs (AMD EPYC)."]}